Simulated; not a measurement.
{"formula": "ZrRuSb", "space_group": "F-43m", "property": "electron–phonon coupling and superconductivity", "method": {"name": "Harmonic phonons and their coupling to the electrons by linear response in PBEsol, with spin–orbit coupling, and then the isotropic Eliashberg equations, with an assumed μ* of 0.13, the conventional value (arXiv:cond-mat/9604124), which we take at the phonons' root mean square energy", "program": "dft", "known_error": "In our tests on 11 heavy superconductors it gave 0.4 to 3.4 times the measured transition temperatures, and typically 0.8 times."}, "notes": ["The mesh of phonons stands for a supercell 13 Å wide. The electrons' smearing of 0.4 eV, with which the phonons were calculated, can hide a weak charge-density wave. For the sums over the Fermi surface, the phonons and their coupling were interpolated onto a much denser mesh.", "Spin fluctuations are left out, and if they are strong here they would lower the transition, or remove it.", "Our own script gets the gap at 0 K, which is Δ and not 2Δ, from the isotropic transition by Mitrović's fit, the coherence length from that gap, and the penetration depth from λ and the plasma energy, as means over directions for a crystal without defects.", "It's in PBEsol since we don't run r²SCAN's linear response with spin–orbit coupling."], "caution": "Some of these results are doubtful; see the notes after them.", "values": {"electron_phonon_coupling_lambda": 0.78, "lambda_by_the_element_that_moves": {"Zr": 0.26, "Ru": 0.25, "Sb": 0.27}, "three_lowest_branches_share_of_lambda_percent": 42, "most_strongly_coupled_share_of_the_zone_that_gives_half_of_lambda_percent": 45, "superconducting_temperature_K": 6.0, "superconducting_temperature_at_other_mu_star_K": {"0.10": 7.8, "0.16": 4.5}, "superconducting_temperature_anisotropic_K": 6.3, "superconducting_temperature_by_mcmillans_formula_K": 6.4, "superconducting_temperature_by_allen_and_dynes_formula_K": 6.6, "superconducting_gap_meV": 0.95, "gap_spread_percent": 28, "london_penetration_depth_nm": 66, "coherence_length_nm": 37, "sommerfeld_coefficient_with_phonon_enhancement_mJ_per_K2_per_mol_of_formula_units": 18, "states_of_both_spins_at_fermi_level_per_eV_per_atom": 1.4, "plasma_energy_eV": 4.0, "root_mean_square_fermi_speed_1e6_m_per_s": 0.3, "coupling_weighted_logarithmic_mean_phonon_energy_meV": 15, "coupling_weighted_root_mean_square_phonon_energy_meV": 17, "lambda_times_mean_square_phonon_energy_meV2": 240, "phonon_energy_below_which_half_of_lambda_lies_meV": 18, "highest_phonon_energy_meV": 26}, "structure": {"cell": {"a": 6.314}, "sites": [["Zr", "4a", 0, 0, 0], ["Ru", "4c", 0.25, 0.25, 0.25], ["Sb", "4b", 0.5, 0.5, 0.5]], "relaxed_in": "r²SCAN", "starting_structure": "a calculated one from the Materials Project"}, "ground_state": {"method": "r²SCAN", "program": "dft", "energy_above_hull_meV_per_atom": 60, "magnetic_order": "none"}, "notes_on_the_results": {"notes": ["The values aren't for the structure given, but for the one to which it relaxes again in PBEsol without spin–orbit coupling, where its volume is 2.1% smaller.", "The density of states is averaged over much less than 0.1 eV, and a mean over that range differs from it.", "The anisotropic transition temperature is from equations that let the gap vary over the Fermi surface, and follow the density of states away from the Fermi level. At a quarter of that temperature, the middle 90% of the states at the Fermi level have gaps of 0.89 to 1.17 meV, a spread of 28% of their mean.", "With an eighth of the points on the mesh for the Fermi surface, λ comes out within 1%, and the transition within 0.1 K. The full mesh's density of states is within 3% of the converged one. The phonons' own mesh wasn't refined. The phonons were calculated directly at none of the wavevectors that would double the primitive cell, so an instability there could be missed."]}, "run_times": {"this_property": ["PBEsol single point (3 atoms, 5×5×5 k-mesh): 4 s on 4 vCPUs (AMD EPYC).", "PBEsol relaxation, 2 runs (3 atoms): 5 s (9×9×9 k-mesh, 4 steps) and 7 s (15×15×15 k-mesh, 2 steps) on 4 vCPUs (AMD EPYC).", "PBEsol+SOC DFPT electron–phonon coupling with its ground state, Boltzmann resistivity and Eliashberg equations (3 atoms, 9×9×9 k-mesh, 3×3×3 q-mesh, 22×22×22 fine k- and q-mesh): 8.0 min on 60 vCPUs (Intel Xeon).", "Together these used 8.0 vCPU-hours."]}}